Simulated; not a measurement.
{"formula": "CoNi7Si8", "space_group": "P-1", "property": "surface energy and work function", "of": {"face": "(0 1 0)", "termination": "Ni, with Si at 0.18 Å, Si at 0.69 Å, Ni at 0.87 Å, Ni at 1.25 Å, Si at 1.44 Å and Ni at 1.64 Å beneath it as cut"}, "method": {"name": "r²SCAN on a slab", "program": "dft", "known_error": "In our r²SCAN tests, work functions were 0.2 eV too low on average and up to 0.7 (37 faces of 16 crystals), and five elements' mean surface energies within 21% of measurement; compounds' are untested."}, "notes": ["The slab has no spin, so any moment that Ni would take up at the face is left out.", "The surface stress is rough: in our test on one face of a metal, it went from 0.8 to 1.9 N/m with the mesh and the thickness.", "The cut isn't flat, but goes round some atoms.", "The slab is bare and stoichiometric. A learned potential (PET-OMat) chose its cut and starting positions, from which r²SCAN relaxed it. A reconstruction may have been missed, and no other thickness was tried.", "The remaining notes are on the crystal's structure and ground state.", "r²SCAN puts the magnetic metals Cr, Fe and Co too low in energy beside many of their compounds, so one that has been made can seem unstable, most of all where that element is among its competing phases."], "values": {"surface_energy_J_per_m2": 2.01, "work_function_eV": 4.69, "tensile_surface_stress_averaged_over_directions_N_per_m": 2.2, "outer_atoms_move_out_from_slab_middle_A": {"Ni": -0.35}}, "structure": {"cell": {"a": 7.584, "b": 7.594, "c": 8.358, "alpha": 114.41, "beta": 114.36, "gamma": 95.2}, "sites": [["Co", "2i", 0.0947, 0.2865, 0.374], ["Ni", "2i", 0.0367, 0.3459, 0.8735], ["Ni", "2i", 0.1533, 0.9639, 0.1242], ["Ni", "2i", 0.2126, 0.9029, 0.6225], ["Ni", "2i", 0.2856, 0.5969, 0.3752], ["Ni", "2i", 0.3476, 0.5366, 0.8774], ["Ni", "2i", 0.4047, 0.2145, 0.6269], ["Ni", "2i", 0.4658, 0.1552, 0.1263], ["Si", "2i", 0.0152, 0.4361, 0.6228], ["Si", "2i", 0.0686, 0.9912, 0.3747], ["Si", "2i", 0.1823, 0.265, 0.1284], ["Si", "2i", 0.2335, 0.8173, 0.873], ["Si", "2i", 0.262, 0.6828, 0.1252], ["Si", "2i", 0.3176, 0.2359, 0.8755], ["Si", "2i", 0.4259, 0.51, 0.6218], ["Si", "2i", 0.4865, 0.0684, 0.3751]], "relaxed_in": "r²SCAN", "starting_structure": "an ordered model of a disordered alloy, made by putting other elements into a structure from the Materials Project or the Crystallography Open Database and relaxing it with the learned potential PET-OMat", "slab": {"atoms": 64, "thickness_A": 13.1, "surface_cell": {"a": 7.58, "b": 8.36, "gamma": 65.6}}}, "ground_state": {"method": "r²SCAN", "program": "dft", "energy_above_hull_meV_per_atom": 2, "magnetic_order": "none"}, "notes_on_the_results": {"notes": ["The cut breaks 27.7 Ni–Si (2.29 to 2.40 Å), 10.4 Ni–Ni (2.64 to 2.70 Å) and 10.4 Si–Si (2.63 to 2.66 Å) bonds per nm², for the two new faces together.", "Another cut of this face gives 2.01 J/m²."]}, "run_times": {"this_property": ["The learned potential PET-OMat, first guess at the structure, which DFT may not use (32 atoms): 16 s on 4 vCPUs (Intel Xeon).", "The learned potential PET-OMat, screening and relaxations of candidate slabs, 4 runs (at most 112 atoms): from 44 s (1 face) to 3.5 min (14 faces) on 16 vCPUs, summing to 6.5 min.", "r²SCAN relaxation in a fixed cell, 6 runs (64 atoms, 25 k-points, cell with vacuum): from 76 s (5 steps) to 2.8 min (6 steps) on 16 vCPUs (AMD EPYC), summing to 10 min.", "r²SCAN single point, 9 runs: from 91 s (32 atoms, 560 k-points) to 3.5 min (64 atoms, 56 k-points, cell with vacuum) on 16 vCPUs (AMD EPYC), summing to 20 min.", "Together these used 9.9 vCPU-hours.", "These runs were for 6 cuts of its faces together."]}}